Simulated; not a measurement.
{"formula": "KFeNbSe3", "space_group": "P2_1/m", "property": "band gap", "method": {"name": "HSE06, without phonons or spin–orbit coupling", "program": "dft", "known_error": "In our tests on 44 magnetic insulators of 3d metals, HSE06 missed the measured gap, mostly an edge of absorption, by 0.7 eV on average, and was usually too wide."}, "notes": ["Whether the gap is direct is judged in the zone of the magnetic cell, which is twice as large as the crystal's primitive cell and folds its bands.", "HSE06 can open a false gap in a magnetic chalcogenide, pnictide or intermetallic compound of V, Cr, Fe, Co or Ni that is really a metal, or make a real gap far too wide: in one of our tests three times the measured one.", "The remaining notes are on the crystal's structure and ground state.", "r²SCAN's large moments can open a gap in a chalcogenide or pnictide of Fe, Co or Ni that is really a metal, as FeSe is, though a real gap may also be over twice as wide.", "r²SCAN can choose the wrong magnetic order, or give one to a crystal that really has none.", "r²SCAN puts the magnetic metals Cr, Fe and Co too low in energy beside many of their compounds, so this crystal's energy above the hull may be too high."], "caution": "The crystal's structure or ground state is in some doubt; see the notes after the results.", "values": {"band_gap_eV": 0.68, "gap_type": "indirect", "least_direct_gap_eV": 0.74}, "structure": {"cell": {"a": 8.623, "b": 3.703, "c": 9.774, "beta": 115.35}, "sites": [["K", "2e", 0.2495, 0.25, 0.2605], ["Fe", "2e", 0.0839, 0.25, 0.6037], ["Nb", "2e", 0.7047, 0.25, 0.1786], ["Se", "2e", 0.1007, 0.25, 0.8562], ["Se", "2e", 0.5375, 0.25, 0.8689], ["Se", "2e", 0.7636, 0.25, 0.4613]], "relaxed_in": "r²SCAN", "starting_structure": "a calculated one from the Alexandria database"}, "ground_state": {"method": "r²SCAN", "program": "dft", "energy_above_hull_meV_per_atom": 28, "band_gap_eV": 0.27, "magnetic_order": "antiferromagnetic", "kind_of_order_is_decided_in_this_method": false}, "notes_on_the_results": {"notes": ["The remaining notes are on the crystal's structure and ground state.", "The magnetic order is undecided, since the lowest states are too close to rank with confidence.", "The gap depends on the order: in r²SCAN and on the same k-points, another state, with a net moment of 2.0 μB per formula unit, has a gap that is 0.16 eV narrower."]}, "run_times": {"this_property": ["HSE06 single point with band energies, 3 runs (24 atoms, 18 k-points, spin-polarised): from 2.5 min (bands at 7 k-points) to 3.5 min (bands at 6 k-points) on 32 vCPUs (Intel Xeon), summing to 8.8 min.", "PBEsol+U single point, 5 runs (24 atoms, 6 k-points, spin-polarised): 15 to 34 s each on 4 vCPUs (Intel Xeon), summing to 1.8 min.", "PBEsol+U search for the lowest filling of the orbitals (24 atoms, 6 k-points, spin-polarised, light settings): 3.6 min on 4 vCPUs (Intel Xeon).", "Together these used 5.1 vCPU-hours."]}}